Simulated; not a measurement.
{"material": "amorphous As₂₉Se₃₈Te₃₃", "nominal_atomic_percent": {"As": 29.0, "Se": 38.0, "Te": 33.0}, "how_its_cells_were_made": "A learned potential (a NEP) cooled 6 melts of about 100 atoms (starting temperature 1200 K) at 0.7 K/ps, under 0.3 GPa, and another, PET-MAD, annealed them. VASP, in r²SCAN+rVV10 without spin, then relaxed each glass's atoms and volume at 0 K. The melts were cooled under a load, which was chosen to bring six trial glasses near their measured densities. So fast a quench leaves more disorder than a real glass has, and the composition may really crystallise or unmix.", "cell": "Number 4 of 6. One cell's values scatter about the glass's.", "atoms_in_the_cell": {"As": 30, "Se": 39, "Te": 34}, "structure": {"method": "A learned potential's quench, last relaxed in r²SCAN+rVV10 by our DFT code.", "cubic_cell_side_angstrom": 14.911, "positions_angstrom": {"As": [[7.88, 3.84, 8.7], [13.7, 13.71, 5.09], [2.41, 12.86, 13.72], [9.92, 1.2, 7.5], [5.64, 8.4, 2.64], [7.58, 7.05, 11.42], [10.05, 14.2, 10.27], [9.15, 7.76, 2.88], [5.46, 8.37, 13.64], [1.05, 3.42, 13.28], [12.87, 4.11, 14.23], [3.38, 3.15, 4.19], [5.14, 11.31, 5.15], [12.94, 0.22, 8.34], [11.27, 3.42, 2.71], [9.97, 13.79, 4.23], [14.03, 12.59, 14.89], [8.88, 10.68, 5.14], [8.74, 10.04, 13.33], [9.59, 1.87, 14.83], [1.81, 5.13, 2.53], [8.49, 6.21, 7.92], [11.38, 2.57, 11.37], [6.54, 8.8, 6.45], [3.1, 12.77, 5.05], [14.3, 6.86, 9.07], [3.47, 5.08, 0.63], [4.12, 5.13, 5.53], [9.23, 4.35, 14.45], [2.74, 6.34, 9.6]], "Se": [[8.56, 12.87, 11.59], [4.08, 8.3, 0.7], [11.03, 0.69, 5.4], [0.96, 7.47, 10.8], [9.33, 2.07, 2.34], [10.71, 5.25, 1.19], [7.33, 4.68, 11.76], [8.18, 2.58, 6.62], [8.91, 7.65, 13.38], [3.15, 6.64, 3.92], [1.32, 6.25, 7.62], [6.3, 7.13, 8.19], [11.31, 8.84, 2.6], [0.48, 14.3, 13.8], [1.56, 2.74, 5.67], [11.98, 1.8, 14.53], [3.42, 8.85, 12.42], [14.86, 14.56, 7.04], [0.04, 3.09, 0.46], [2.03, 5.63, 13.63], [14.0, 4.09, 12.05], [1.67, 11.51, 6.52], [8.77, 14.12, 8.2], [4.37, 9.76, 6.84], [9.59, 8.38, 5.21], [10.86, 11.96, 5.58], [5.5, 4.03, 8.38], [3.48, 2.61, 0.67], [5.32, 13.44, 10.85], [4.32, 10.36, 3.11], [2.0, 4.03, 9.63], [6.38, 10.56, 13.73], [14.17, 8.81, 7.63], [11.39, 3.87, 9.26], [7.99, 10.51, 7.4], [7.73, 9.48, 1.96], [9.49, 7.07, 9.94], [10.74, 4.65, 12.51], [11.68, 13.81, 2.51]], "Te": [[1.76, 0.41, 9.88], [13.34, 5.25, 5.48], [4.31, 9.8, 10.2], [14.68, 2.25, 3.92], [0.48, 14.6, 3.3], [5.34, 0.15, 12.84], [11.74, 9.4, 8.02], [13.41, 7.8, 13.81], [11.79, 9.76, 0.29], [8.98, 1.47, 11.37], [6.65, 5.16, 4.77], [5.29, 1.69, 9.42], [10.69, 4.79, 4.89], [14.36, 7.61, 4.42], [5.86, 13.84, 0.34], [3.3, 13.52, 1.24], [6.5, 5.13, 2.04], [0.17, 7.08, 1.83], [14.6, 11.22, 4.98], [3.08, 12.3, 10.27], [12.0, 12.53, 13.19], [5.05, 1.12, 4.71], [12.15, 11.94, 8.95], [3.96, 14.58, 6.77], [13.88, 11.23, 11.09], [6.02, 2.48, 1.31], [10.21, 12.8, 0.63], [13.39, 2.82, 8.06], [3.38, 2.62, 11.34], [12.56, 8.64, 11.33], [0.8, 10.73, 14.01], [8.89, 10.44, 10.75], [4.8, 5.06, 12.43], [14.12, 14.73, 10.72]]}}, "density": {"method": "The volume that VASP's r²SCAN+rVV10 gave after the learned potential's quench.", "known_error": "It was about 4% under the measured density in 32 chalcogenide glasses and films.", "g_per_cm3": 4.84}, "thermal_conductivity": {"method": "Calculated by the harmonic theory of Allen and Feldman, in r²SCAN+rVV10 without spin, by our plane-wave PAW DFT code. That relaxed the cell's atoms again at its volume, to 0.003 eV/Å, and found its force constants by perturbation theory, at 300 eV and Γ. They were interpolated to 4×4×4 wavevectors, with the long-ranged forces of the Born charges. A mode's diffusivity sums its couplings to the others by the heat flux, and we gave that sum's delta function a Gaussian's standard deviation of 0.31 meV, which is four spacings of the lower half of the modes. The modes have Bose–Einstein statistics, and the structure is frozen at every temperature. Anharmonicity, the long free paths of sound waves, any electrons' heat and a film's interfaces are left out.", "known_error": "It usually reads low, and it failed its check on changes. For about 35 chalcogenide glasses and films at room temperature, it gave a median of about 0.75 of the measured value, and 0.6 to 1.15 for eight in ten. Most bulk selenides read about 0.7, as did Ge₂Sb₂Te₅, the best-measured film, while one laboratory's films and two Te-rich glasses mostly read high. It followed the changes among bulk Ge–Ga–Se glasses, but among like tellurides it did worse than assuming none. Other temperatures are unchecked, and many such glasses soften or crystallise below 600 K.", "at_300_k_w_per_m_k": 0.129, "along_x_y_and_z_at_300_k_w_per_m_k": [0.123, 0.135, 0.129], "by_temperature_w_per_m_k": {"100 K": 0.121, "150 K": 0.126, "200 K": 0.128, "250 K": 0.129, "300 K": 0.129, "400 K": 0.13, "500 K": 0.13, "600 K": 0.13}}, "dielectric_response": {"method": "Perturbation theory in r²SCAN+rVV10 by our DFT code, on one shifted k-point, with the ions' part from the harmonic modes at Γ. One soft mode can dominate that part in a cell.", "known_error": "These weren't checked against measurements, and defect levels in a quenched cell's gap can inflate them. In 99 chalcogenide cells the electronic constant was a median 6% above that of a method in VASP, and the static one 9%. In this cell, the program warned that the k-points may be too few for this response.", "electronic_dielectric_constant": 10.9, "static_dielectric_constant": 16.4, "mean_born_charges_e": {"As": 1.62, "Se": -1.21, "Te": -0.04}}, "run_times": ["r²SCAN+rVV10 relaxation, perturbation theory with a field and Allen–Feldman sums in our DFT code (103 atoms): 3,306 s on 16 vCPUs (AMD EPYC)."]}